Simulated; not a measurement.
{"formula": "TiPdP", "space_group": "P-62m", "property": "magnetocrystalline anisotropy and orbital moments", "method": {"name": "r²SCAN with spin–orbit coupling, in the projected form, by second variation, summed by tetrahedra, without the spins' canting", "program": "dft", "known_error": "On 20 ferromagnetic metals in our tests, given their measured structures and orders, it had the measured easy direction for 16 and the anisotropy constant within a factor of two for 10, but another order can reverse its sign. r²SCAN has no unique form for spins that can tilt. On 60 random magnets with small cells, in the DFT code but with smearing, older PAW data and coarser k-meshes, the spin–orbit part in its multicollinear form, which we trust less, differed from the projected form's by a median of 21%, and had the other sign for 6."}, "notes": ["The anisotropy is for 0 K, and includes the dipolar energy. We haven't tested the orbital moments against measurements.", "An element's sites are numbered as they come in the structure."], "caution": "The crystal's structure or ground state is in some doubt; see the notes after the results.", "structure": {"cell": {"a": 6.334, "c": 3.73}, "sites": [["Ti", "3f", 0.4028, 0, 0], ["Pd", "3g", 0.7357, 0, 0.5], ["P", "1a", 0, 0, 0], ["P", "2d", "1/3", "2/3", 0.5]], "relaxed_in": "r²SCAN", "starting_structure": "a calculated one from the Alexandria database"}, "values": {"anisotropy_constant_MJ_per_m3": -0.37, "anisotropy_energy_meV_per_magnetic_atom": -0.099, "easy_plane_at_right_angles_to": "c", "direction_is_clear_of_the_k_point_error": true, "spin_magnetisation_T": 0.16, "orbital_moments_μB": {"spins along c": {"Ti": 0.002}, "spins along a": {"Ti": 0.002}}}, "ground_state": {"method": "r²SCAN", "program": "dft", "energy_above_hull_meV_per_atom": 18, "magnetic_order": "ferromagnetic", "kind_of_order_is_decided_in_this_method": false}, "notes_on_the_results": {"notes": ["Spin–orbit coupling is added to the collinear state by second variation. In r²SCAN the spin moments within atomic spheres are Ti 0.45, P2 −0.03 μB.", "The spins lie in the plane at right angles to c. Along c they cost 0.099 meV per magnetic atom more, so K = −0.368 MJ/m³, to within about 0.054 from the k-points and how they are summed.", "In meV per magnetic atom, the energy along a less that along c is made of −0.069 from spin–orbit coupling in second variation with smearing, −0.029 from removing the smearing and −0.001 from the dipolar fields between the atoms (without a sample's shape). Half the change in each element's spin–orbit energy is Ti +0.000, Pd −0.067, P −0.001. That splits what two elements cause together equally between them, and would add up to the first part if second order were exact.", "Orbital moments are means over a site's atoms, projected on orthogonalised (Löwdin) atomic orbitals, in second variation, and positive where parallel to the atom's spin.", "The anisotropy field 2|K|/M would be 5.8 T, but no field, magnetic hardness or energy product is given as a value where μ₀M is under 0.2 T.", "The dipolar part is summed over the spin density of the run without spin–orbit coupling. It leaves out each atom's field on itself, taking an atom to be all the points that lie nearest to it.", "In its projected form, r²SCAN sees the spin density only along the direction that is being tested, so a tilt of the spins away from that direction has no exchange field. Symmetry lets the spins cant when they lie along some of these directions. The projected form leaves out the energy of that canting, which can exceed the whole anisotropy, and reverse its sign.", "The finest k-mesh has 2,880 points. The directions' energies are summed on it by tetrahedra, which have no smearing but converge more slowly with the k-mesh. The density, the spin and orbital moments and the elements' shares have a Gaussian smearing of 0.1 eV. The PAW data and the cutoff, of 429 eV, are the defaults of the DFT code.", "The remaining notes are on the crystal's structure and ground state.", "Another structure of this formula, one built by analogy with a form of TiNiP, in space group Pnma, lies 6 meV per atom below the crystal.", "The magnetic order is undecided, since the lowest states are too close to rank with confidence. DFT often gives a metal weak moments that the real one lacks, so this one's may not be real."]}, "run_times": {"this_property": ["r²SCAN single point (9 atoms, 360 k-points, spin-polarised): 16 s on 4 vCPUs (Intel Xeon).", "NumPy and SciPy, dipolar sum over the spin density: 3 s on 4 vCPUs (Intel Xeon).", "r²SCAN single point with force-theorem magnetic anisotropy, continued from the converged state (9 atoms, 360 k-points, 2,880-point k-mesh for the non-self-consistent bands, spin-polarised): 2.4 min on 4 vCPUs (Intel Xeon).", "Together these used 11 vCPU-minutes."]}}